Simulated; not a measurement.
{"property": "binding energies and charge levels of a defect pair", "host": "monoclinic ZrO₂", "formula": "ZrO2", "space_group": "P2_1/c", "defect": "Ge on a site of Zr next to Ti on a site of Zr", "symbol": "Ge_Zr–Ti_Zr", "method": "The defects' values and the gaps are calculated by DFT, and not measured. The main ones are the hybrid HSE06's, with PBE0's and r²SCAN's beside them where those were obtained. The program is the DFT code, a plane-wave PAW code, at 420 eV, with one mean-value k-point in each supercell. In every functional the cell is held at r²SCAN's lattice, and the host's sites and the distances between them are r²SCAN's. At each charge r²SCAN relaxed many starts in the small cell (sites, bonds made or broken, spins and random moves), and the best of those in the main cell. HSE06 then relaxed the best few at the charges that might be stable, with further starts where a carrier might settle on one atom. PBE0, whose gap is wider, relaxed HSE06's lowest states again. Charged cells have Kumagai and Oba's correction (Phys. Rev. B 89, 195205), by our own code, with the static permittivity. Band edges are the perfect crystal's in the same functional, a hybrid's from a coarse mesh plus r²SCAN's change to a fine one, and they aren't shifted to the measured gap. As a check of the size, r²SCAN's lowest structures were relaxed again in the large cell. There is no spin–orbit coupling, dispersion term or vibrational energy. Each run's spin is collinear and fixed. Open shells with no net spin were tried only on dangling bonds in a covalent crystal, or where some moments had turned over by themselves. Holes on separate anions were mostly tried only with parallel spins, so their net spin is undecided.", "known_error": "Against 60 measured levels of pairs, most of them in Si and none a deep one in an oxide, this method's HSE06 missed by 0.09 eV on average and by at most 0.42, so close levels or spins may be in the wrong order, and 14 of the 60 came out metastable or at or beyond a band's edge. Against 18 measured binding energies HSE06 missed by 0.21 eV on average and by at most 0.74, nearly always binding too strongly. Other functionals' values weren't checked against measurements. Levels in wide-gap oxides and nitrides are probably less sure, since they move with the share of exact exchange. The large cell moved about 95% of r²SCAN's levels and bindings by 0.09 eV or less, though it tends to move a layered host's further. Searching 61 defects again, with three times the random moves, found a lower state in HSE06 for 5 of them, by 0.2 to 0.5 eV, and at 7 of 183 stable charges.", "definitions": "The two parts are nearest neighbours of their kinds of site, and an interstitial lies beside its partner or on an atom beside it. A binding energy is the separate parts' energy less the pair's, so it's positive where they attract. At a fixed charge the parts share it in the cheapest way that their counted states allow, which may leave a hole (h⁺) or an electron (e⁻) to the crystal. At a given Fermi level each has its own stable charge, and electrons come and go at that level. A neutral defect is the lowest of its neutral state and its charged ones with their carriers given to the crystal, at the band's edge or self-trapped. Each charge has the lowest sites, shape and spin that were found for it, so a level may join states on unlike sites. Levels are thermodynamic. Stable charges, structures and unlabelled values are HSE06's. A level at or just beyond an edge is of a localised state, and may lie inside the real gap, above all where HSE06's is too narrow. Another functional's values are for the same charges, from its own valence band, and may lie outside its own gap. They're left out where no such state was obtained in it, or its lowest isn't counted. A state isn't counted if a carrier has over 30% of its weight spread on the far half of the atoms, so shallow, hydrogen-like levels are missing, and such a donor or acceptor shows as charged across the gap. Nor is one in which the host breaks down at an extreme charge, by joining its anions with more holes than the parts bring or by further atoms leaving their sites, though most that have a milder charge's shape do count, as do most pairs with v_O at +2. Such states weren't searched in full. A state's energy is its cell's less the perfect cell's, with its electrons exchanged at the valence band's top and no reservoir for its atoms. Its nearest atoms are in Å from its middle. An atom's moment is the spin in its share of the cell, which can be a neighbour's dangling bond's. A small v is a vacancy.", "notes_with_values_in_HSE06_unless_they_name_another_method": ["Some of these results are doubtful; see the notes after them."], "band_gap_eV": {"HSE06": 5.21, "PBE0": 5.97, "r2SCAN": 4.16}, "binding_energies": {"at_fixed_charge": [{"reaction": "Ge_Zr(+1) + Ti_Zr(+1) → Ge_Zr–Ti_Zr(+2)", "doubt": "Undecided, since in HSE06 it would move by +0.6 eV with the rearranged states that aren't counted.", "binding_eV": {"HSE06": 0.31, "PBE0": 0.32}}, {"reaction": "Ge_Zr(+1) + Ti_Zr(0) → Ge_Zr–Ti_Zr(+1)", "binding_eV": {"HSE06": 0.36, "PBE0": 0.36, "r2SCAN": 0.31, "r2SCAN_in_the_large_cell": 0.31}}, {"reaction": "Ge_Zr(0) + Ti_Zr(0) → Ge_Zr–Ti_Zr(0)", "binding_eV": {"HSE06": 0.22, "PBE0": 0.22, "r2SCAN": 0.18, "r2SCAN_in_the_large_cell": 0.16}}, {"reaction": "Ge_Zr(-2) + Ti_Zr(0) → Ge_Zr–Ti_Zr(-2)", "binding_eV": {"HSE06": 0.22, "PBE0": 0.22, "r2SCAN": 0.22, "r2SCAN_in_the_large_cell": 0.18}}, {"reaction": "Ge_Zr(-2) + Ti_Zr(-1) → Ge_Zr–Ti_Zr(-3)", "binding_eV": {"HSE06": -0.14, "PBE0": -0.14, "r2SCAN": -0.11, "r2SCAN_in_the_large_cell": -0.15}}], "by_fermi_level_in_HSE06": [{"fermi_level": "the host's own trapped hole's", "reaction": "Ge_Zr(+1) + Ti_Zr(+2) + e⁻ → Ge_Zr–Ti_Zr(+2)", "doubt": "Undecided, since in HSE06 it would move by +0.3 eV with the rearranged states that aren't counted.", "binding_eV": {"HSE06": 0.26}}, {"fermi_level": "mid-gap", "reaction": "Ge_Zr(0) + Ti_Zr(0) → Ge_Zr–Ti_Zr(0)", "binding_eV": {"HSE06": 0.22}}, {"fermi_level": "the conduction band's bottom", "reaction": "Ge_Zr(-2) + Ti_Zr(-2) → Ge_Zr–Ti_Zr(-3) + e⁻", "binding_eV": {"HSE06": -0.24}}], "between_neutral_defects_in_HSE06": {"binding_eV": {"HSE06": 0.22}, "with_their_carriers_in_the_crystal": []}, "further_apart_in_r2SCAN": {"charge": 0, "about": "Some pairings beyond nearest neighbours, on the nearest pair's kinds of site, each relaxed once at its spin, with no search. A negative energy means that it's bound more strongly.", "pairings": [{"sites_apart_Å": 4.56, "energy_above_the_nearest_pair_eV": {"r2SCAN": 0.16}}]}}, "stable_charges_in_HSE06": [2, 1, 0, -2, -3], "charge_transition_levels": [{"transition": "(+2/+1)", "above_valence_band_eV": {"HSE06": 0.34, "PBE0": 0.73}, "below_conduction_band_in_HSE06_eV": 4.87}, {"transition": "(+1/0)", "above_valence_band_eV": {"HSE06": 0.72, "PBE0": 1.1, "r2SCAN": 0.17, "r2SCAN_in_the_large_cell": 0.19}, "below_conduction_band_in_HSE06_eV": 4.49}, {"transition": "(0/-2)", "above_valence_band_eV": {"HSE06": 3.71, "PBE0": 4.1, "r2SCAN": 3.02, "r2SCAN_in_the_large_cell": 3.04}, "below_conduction_band_in_HSE06_eV": 1.5}, {"transition": "(-2/-3)", "above_valence_band_eV": {"HSE06": 4.07, "PBE0": 4.45, "r2SCAN": 3.68, "r2SCAN_in_the_large_cell": 3.68}, "below_conduction_band_in_HSE06_eV": 1.14}], "levels_of_metastable_charges_between": [{"transition": "(0/-1)", "above_valence_band_eV": {"HSE06": 4.05, "r2SCAN": 3.29}, "below_conduction_band_in_HSE06_eV": 1.15}, {"transition": "(-1/-2)", "above_valence_band_eV": {"HSE06": 3.37, "r2SCAN": 2.75}, "below_conduction_band_in_HSE06_eV": 1.84}], "parts_alone": {"Ge_Zr": {"stable_charges_in_HSE06": [1, 0, -2], "charge_transition_levels": [{"transition": "(+1/0)", "above_valence_band_eV": {"HSE06": 0.58, "PBE0": 0.96, "r2SCAN": 0.04, "r2SCAN_in_the_large_cell": 0.03}, "below_conduction_band_in_HSE06_eV": 4.63}, {"transition": "(0/-2)", "above_valence_band_eV": {"HSE06": 3.71, "PBE0": 4.09, "r2SCAN": 3.04, "r2SCAN_in_the_large_cell": 3.05}, "below_conduction_band_in_HSE06_eV": 1.5}], "levels_of_metastable_charges_between": [{"transition": "(0/-1)", "above_valence_band_eV": {"HSE06": 3.96, "PBE0": 4.35, "r2SCAN": 3.24, "r2SCAN_in_the_large_cell": 3.25}, "below_conduction_band_in_HSE06_eV": 1.25}, {"transition": "(-1/-2)", "above_valence_band_eV": {"HSE06": 3.46, "PBE0": 3.84, "r2SCAN": 2.84, "r2SCAN_in_the_large_cell": 2.84}, "below_conduction_band_in_HSE06_eV": 1.75}]}, "Ti_Zr": {"stable_charges_in_HSE06": [2, 1, 0, -1, -2], "charge_transition_levels": [{"transition": "(+2/+1)", "above_valence_band_eV": {"HSE06": 0.23, "PBE0": 0.61}, "below_conduction_band_in_HSE06_eV": 4.98}, {"transition": "(+1/0)", "above_valence_band_eV": {"HSE06": 0.39, "PBE0": 0.78, "r2SCAN": -0.24}, "below_conduction_band_in_HSE06_eV": 4.82}, {"transition": "(0/-1)", "above_valence_band_eV": {"HSE06": 3.71, "PBE0": 4.09, "r2SCAN": 3.35, "r2SCAN_in_the_large_cell": 3.35}, "below_conduction_band_in_HSE06_eV": 1.5}, {"transition": "(-1/-2)", "above_valence_band_eV": {"HSE06": 5.11, "PBE0": 5.51, "r2SCAN": 4.25, "r2SCAN_in_the_large_cell": 4.25}, "below_conduction_band_in_HSE06_eV": 0.1}]}}, "states": [{"method": "HSE06", "charge": 2, "stable_for_fermi_levels_eV": [0.0, 0.34], "net_spin_μB": 2, "structure": "One Ge lies 0.40 Å from a 7-fold site of Zr, with 6 O at 1.84 to 2.07 Å. One Ti lies on a 7-fold site of Zr, with 7 O at 1.82 to 2.47 Å. Those two atoms are 4.00 Å apart. Its largest moments, in μB, are 0.90 on O, 0.81 on O and 0.12 on O.", "energy_eV": {"HSE06": 1584.758}, "of_which_Kumagai_Oba_correction_eV": -0.032, "nearest_atoms": ["Ge -0.99 -0.14 -1.73", "Ti 0.99 0.14 1.73", "O 1.92 1.49 0.93", "O -2.62 0.71 -1.74", "O -0.28 0.75 -0.22", "O 2.49 -1.01 1.95", "O -1.73 -1.00 -3.27", "O 0.04 1.15 -2.70", "O 0.42 -1.39 -2.18", "O 1.59 0.72 3.48", "O 0.40 -1.44 0.56", "O -0.63 1.14 2.51", "O -1.95 -1.65 -0.69", "O -0.32 -1.57 2.95"], "next_state_found": {"method": "HSE06", "higher_by_eV": {"HSE06": 0.2}, "net_spin_μB": 2, "structure": "One Ge lies on a 7-fold site of Zr, with 6 O at 1.88 to 2.06 Å. One Ti lies on a 7-fold site of Zr, with 7 O at 1.84 to 2.36 Å. Those two atoms are 3.93 Å apart. Its largest moments, in μB, are 0.81 on O, 0.71 on O and 0.25 on O."}}, {"method": "HSE06", "charge": 1, "stable_for_fermi_levels_eV": [0.34, 0.72], "net_spin_μB": 1, "structure": "One Ge lies on a 7-fold site of Zr, with 6 O at 1.86 to 2.29 Å. One Ti lies on a 7-fold site of Zr, with 7 O at 1.83 to 2.44 Å. Those two atoms are 3.99 Å apart. Its largest moments, in μB, are 0.72 on O and 0.24 on O.", "energy_eV": {"HSE06": 1585.1}, "of_which_Kumagai_Oba_correction_eV": -0.091, "nearest_atoms": ["Ge -1.06 -0.24 -1.67", "Ti 1.06 0.24 1.67", "O 1.97 1.60 0.85", "O -1.90 -1.62 -0.75", "O -2.56 0.85 -1.82", "O -0.23 0.78 -0.32", "O -1.67 -0.88 -3.35", "O 2.59 -0.88 1.89", "O 1.67 0.85 3.42", "O 0.49 -1.27 -2.29", "O 0.49 -1.27 0.45", "O -0.55 1.29 2.44", "O 0.18 1.33 -2.78", "O -0.22 -1.39 2.85"], "next_state_found": {"method": "HSE06", "higher_by_eV": {"HSE06": 0.05}, "net_spin_μB": 1, "structure": "One Ge lies on a 7-fold site of Zr, with 6 O at 1.86 to 2.31 Å. One Ti lies on a 7-fold site of Zr, with 6 O at 1.80 to 2.33 Å. Those two atoms are 4.34 Å apart. Its largest moments, in μB, are 0.67 on O and 0.26 on O."}}, {"method": "HSE06", "charge": 0, "stable_for_fermi_levels_eV": [0.72, 3.71], "net_spin_μB": 0, "structure": "One Ge lies on a 7-fold site of Zr, with 6 O at 1.84 to 2.39 Å. One Ti lies on a 7-fold site of Zr, with 6 O at 1.81 to 2.34 Å. Those two atoms are 4.25 Å apart.", "energy_eV": {"HSE06": 1585.819}, "of_which_Kumagai_Oba_correction_eV": 0, "nearest_atoms": ["Ge 0.22 -1.58 -1.40", "Ti -0.22 1.58 1.40", "O -1.23 2.90 2.12", "O -0.68 -2.94 -0.54", "O -1.26 -0.46 -1.58", "O 1.08 -0.51 -0.13", "O -1.70 0.41 1.09", "O -0.41 -2.20 -3.10", "O 1.76 -2.58 -2.07", "O -0.84 2.16 -0.42", "O 1.39 2.46 0.47", "O 0.60 0.13 2.60", "O 1.07 2.61 3.07", "O 1.50 0.06 -2.58", "O 1.68 -2.89 0.65"], "next_state_found": {"method": "HSE06", "higher_by_eV": {"HSE06": 0.08}, "net_spin_μB": 0, "structure": "One Ge lies on a 7-fold site of Zr, with 6 O at 1.85 to 2.40 Å. One Ti lies on a 7-fold site of Zr, with 7 O at 1.87 to 2.47 Å. Those two atoms are 3.48 Å apart."}}, {"method": "HSE06", "charge": -1, "stable_for_fermi_levels_eV": null, "net_spin_μB": 1, "structure": "One Ge lies 0.47 Å from a 7-fold site of Zr, with 4 O at 1.84 to 2.35 Å. One Ti lies on a 7-fold site of Zr, with 7 O at 1.85 to 2.42 Å. Those two atoms are 2.99 Å apart. Its largest moments, in μB, are 0.48 on Ge.", "energy_eV": {"HSE06": 1589.872}, "of_which_Kumagai_Oba_correction_eV": 0.212}, {"method": "HSE06", "charge": -2, "stable_for_fermi_levels_eV": [3.71, 4.07], "net_spin_μB": 0, "structure": "One Ge lies 0.34 Å from a 7-fold site of Zr, with 3 O at 1.92 to 2.04 Å. One Ti lies on a 7-fold site of Zr, with 7 O at 1.83 to 2.40 Å. Those two atoms are 3.67 Å apart.", "energy_eV": {"HSE06": 1593.239}, "of_which_Kumagai_Oba_correction_eV": 0.559, "nearest_atoms": ["Ge 1.24 1.32 -0.29", "Ti -1.24 -1.32 0.29", "O 0.21 -0.23 0.54", "O -0.23 -2.70 -0.46", "O -0.32 2.43 -0.51", "O 0.75 0.66 -2.10", "O -0.60 -1.93 2.08", "O -2.87 -2.33 1.17", "O -2.04 0.15 -1.12", "O -2.48 0.34 1.49", "O -2.52 -2.36 -1.45", "O 3.30 0.11 -1.34", "O 2.79 3.06 -1.49", "O 2.34 3.01 1.39", "O 2.78 0.17 1.62"], "next_state_found": {"method": "HSE06", "higher_by_eV": {"HSE06": 0.03}, "net_spin_μB": 0, "structure": "One Ge lies 0.30 Å from a 7-fold site of Zr, with 3 O at 1.94 to 2.02 Å. One Ti lies on a 7-fold site of Zr, with 7 O at 1.86 to 2.56 Å. Those two atoms are 4.09 Å apart."}}, {"method": "HSE06", "charge": -3, "stable_for_fermi_levels_eV": [4.07, 5.21], "net_spin_μB": 1, "structure": "One Ge lies 0.38 Å from a 7-fold site of Zr, with 3 O at 1.94 to 2.02 Å. One Ti lies on a 7-fold site of Zr, with 7 O at 1.98 to 2.54 Å. Those two atoms are 3.67 Å apart. Its largest moments, in μB, are 0.90 on Ti.", "energy_eV": {"HSE06": 1597.305}, "of_which_Kumagai_Oba_correction_eV": 1.069, "nearest_atoms": ["Ge 1.25 -1.31 -0.29", "Ti -1.25 1.31 0.29", "O -0.37 -0.27 -0.52", "O 0.38 -2.87 0.52", "O 0.40 2.43 0.52", "O 0.78 -2.03 -2.12", "O -0.51 0.62 2.11", "O -2.84 0.19 1.17", "O -1.96 2.78 -1.22", "O -2.40 2.88 1.43", "O -2.58 0.18 -1.56", "O 2.43 0.34 1.36", "O 2.90 0.40 -1.54", "O 3.37 -2.57 -1.38", "O 2.88 -2.51 1.58"], "next_state_found": {"method": "HSE06", "higher_by_eV": {"HSE06": 0.13}, "net_spin_μB": 1, "structure": "One Ge lies 0.31 Å from a 7-fold site of Zr, with 3 O at 1.95 to 2.02 Å. One Ti lies on a 7-fold site of Zr, with 7 O at 2.00 to 2.49 Å. Those two atoms are 4.09 Å apart. Its largest moments, in μB, are 0.89 on Ti."}}, {"method": "HSE06", "charge": -4, "stable_for_fermi_levels_eV": null, "net_spin_μB": 2, "structure": "One Ge lies 0.40 Å from a 7-fold site of Zr, with 3 O at 1.91 to 1.98 Å. One Ti lies on a 7-fold site of Zr, with 7 O at 2.10 to 2.31 Å. Those two atoms are 3.06 Å apart. Its largest moments, in μB, are 1.55 on Ti.", "energy_eV": {"HSE06": 1602.691}, "of_which_Kumagai_Oba_correction_eV": 1.769}], "search": {"charges_tried": [-6, -5, -4, -3, -2, -1, 0, 1, 2, 3], "r2SCAN_relaxations_in_the_small_cell": 617, "r2SCAN_relaxations_in_the_main_cell": 73, "HSE06_relaxations": 36}, "host_crystal": {"lattice": "relaxed in r²SCAN", "primitive_cell_Å": ["5.1540 0.0000 -0.0098", "0.0000 5.2256 0.0000", "-0.8618 0.0000 5.2606"], "atoms_Å": ["Zr 0.9036 0.2201 1.5249", "Zr 3.3885 5.0055 3.7259", "Zr 3.8195 2.8328 1.0956", "Zr 0.4727 2.3927 4.1552", "O -0.1904 3.8812 2.7459", "O 4.4826 1.3444 2.5049", "O 4.0516 1.2684 5.1352", "O 0.2405 3.9572 0.1156", "O 1.6574 0.8734 3.4432", "O 2.6348 4.3522 1.8076", "O 2.2039 3.4861 4.4379", "O 2.0883 1.7394 0.8129"], "static_permittivity_in_r2SCAN_xx_yy_zz": [22.5, 21.0, 16.8], "supercells": {"small": {"atoms": 72, "nearest_image_Å": 9.6}, "main": {"atoms": 144, "nearest_image_Å": 12.5, "matrix": [[-1, -2, -1], [1, -2, 1], [-2, 1, 1]], "k_point": [0.23, -0.23, 0.208]}, "large": {"atoms": 288, "nearest_image_Å": 16}}}, "notes_on_the_results": {"notes_with_values_in_HSE06_unless_they_name_another_method": ["Ge_Zr–Ti_Zr(+2) has a state in which atoms of the host have joined or left their sites to take the further holes, which isn't counted. It would lie under the less positive charges for a Fermi level below 1.18 eV. The state that is given lies 1.29 eV above it.", "Ge_Zr–Ti_Zr(+3) has a state in which atoms of the host have joined or left their sites to take the further holes, which isn't counted. It would lie under the less positive charges for a Fermi level below 0.88 eV.", "Ti_Zr(+2) has a state in which atoms of the host have joined or left their sites to take the further holes, which isn't counted. It would lie under the less positive charges for a Fermi level below 0.83 eV. The state that is given lies 1.04 eV above it.", "Ti_Zr(+3) has a state in which atoms of the host have joined or left their sites to take the further holes, which isn't counted. It would lie under the less positive charges for a Fermi level below 0.62 eV.", "In HSE06 the host traps a hole by itself, 0.17 eV from the band's edge, so a further one that a defect holds no more than 0.05 eV deeper isn't counted."]}, "run_times": ["search of many r²SCAN relaxations, four at a time, in the small cell, 12 runs (72 atoms): 821 to 2,223 s each on 16 vCPUs (AMD EPYC).", "r²SCAN relaxation, in the main cell, 75 runs: 39 to 461 s each on 8 vCPUs (AMD EPYC, Intel Xeon).", "HSE06 band edges, in the primitive cell (12 atoms): 15 s on 32 vCPUs (AMD EPYC).", "r²SCAN band edges, in the primitive cell, 2 runs (12 atoms): 4 to 33 s each on 32 vCPUs (AMD EPYC).", "HSE06 relaxation, in the main cell, 37 runs: 7 to 27 s each on one H100.", "r²SCAN relaxation, in the large cell, 8 runs: 4 to 27 s each on one H100.", "PBE0 relaxation, in the main cell, 8 runs: 6 to 16 s each on one H100.", "PBE0 band edges, in the primitive cell (12 atoms): 13 s on 32 vCPUs (AMD EPYC)."]}